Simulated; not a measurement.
{"formula": "VNiPt14", "space_group": "P4/mmm", "property": "Bader charges", "method": {"name": "r²SCAN, with Bader's analysis of the density", "program": "our DFT code", "known_error": "In our tests on over 100 crystals, our DFT code's and VASP's mean charges of an element differed by 0.01 e in the median, and by about 0.3 e at most, in perchlorates, where our DFT code's match a calculation with all the electrons."}, "notes": ["Sites are numbered by element in the order of the structure's list, and are given only where an element's atoms differ by 0.05 e or more.", "A Bader charge is not an oxidation state: in a salt it's usually smaller, and in an alloy it also counts how the atoms share the space.", "Our own script averages the atoms' charges, and gives any maximum of the density on a bond between two like atoms of a non-metal or metalloid to those atoms.", "Electrons between the atoms, as in an electride, count as an atom's unless the density has a maximum there.", "The values leave out spin–orbit coupling.", "The remaining notes are on the crystal's structure and ground state.", "r²SCAN can give a metal moments that are too large, or that the real one lacks, and can choose the wrong order."], "structure": {"cell": {"a": 5.509, "c": 7.85}, "sites": [["V", "1a", 0, 0, 0], ["Ni", "1c", 0.5, 0.5, 0], ["Pt", "1b", 0, 0, 0.5], ["Pt", "1d", 0.5, 0.5, 0.5], ["Pt", "2e", 0, 0.5, 0.5], ["Pt", "2f", 0, 0.5, 0], ["Pt", "8r", 0.2494, 0.2494, 0.2401]], "relaxed_in": "r²SCAN", "starting_structure": "a calculated one from the Alexandria database"}, "values": {"mean_charges_e": {"V": 1.45, "Ni": 0.58, "Pt": -0.15}, "charges_of_unlike_sites_e": {"Pt1": -0.02, "Pt2": -0.09, "Pt3": -0.05, "Pt4": -0.23, "Pt5": -0.17}, "mean_basin_volumes_Å3": {"V": 8.8, "Ni": 9.8, "Pt": 15.7}}, "ground_state": {"method": "r²SCAN", "program": "our DFT code", "energy_above_hull_meV_per_atom": 19, "magnetic_order": "antiferromagnetic"}, "run_times": {"this_property": ["Our DFT code, r²SCAN single point with Bader charges (32 atoms, 432 k-points, spin-polarised): 1.9 min on 16 vCPUs (AMD EPYC)."]}}